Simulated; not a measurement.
{"formula": "La2Ir5P2", "space_group": "P4/mmm", "property": "relaxed structure and formation energy", "method": {"name": "r²SCAN", "program": "our DFT code", "known_error": "On compounds other than oxides and halides in our tests, it missed measured formation enthalpies by 0.06 eV per atom and volumes by 1.6% on average. Its competing phases and elements may have used any of our builds. Put on one zero, their energies agreed within 0.13 meV per atom in nine of ten, but about one magnetic run in fifty ended in another state."}, "notes": ["A learned potential took the relaxation's first steps, and DFT finished it. No distortion of lower symmetry was looked for, except any that an order of spins or orbitals brings, so the crystal may be unstable against one.", "The values with spin–orbit coupling rest on a further run, with no atom moved. All the others leave it out. In our tests on six compounds, our DFT code and VASP differed by 0.01 eV per atom on average in the coupling's effect on the formation energy.", "The hull is built from a list of measured and predicted phases of these elements, in the same method. Most of those were relaxed by a learned potential and then loosely by DFT, which in a few left the potential's cell as it was.", "In our tests the cohesive energies of 22 transition metals missed by 0.4 eV per atom on average, and a compound carries its elements' errors in proportion.", "The states at the Fermi level are averaged over about 0.1 eV.", "A label such as La1 counts that element's sites, in the structure's order.", "The formation energy is relative to double hcp La, fcc Ir and black P (measured enthalpies usually start from red P or else from white P, which lies higher).", "Our list of phases has no other structure of this formula, so none was compared."], "structure": {"cell": {"a": 4.149, "c": 9.173}, "sites": [["La", "1a", 0, 0, 0], ["La", "1b", 0, 0, 0.5], ["Ir", "1c", 0.5, 0.5, 0], ["Ir", "4i", 0, 0.5, 0.2395], ["P", "2h", 0.5, 0.5, 0.3502]], "relaxed_in": "r²SCAN", "before_relaxation": {"source": "a calculated one from the Alexandria database", "space_group": "P4/mmm", "cell": {"a": 4.168, "c": 9.178}, "sites": [["La", "1a", 0, 0, 0], ["La", "1b", 0, 0, 0.5], ["Ir", "1c", 0.5, 0.5, 0], ["Ir", "4i", 0, 0.5, 0.2401], ["P", "2h", 0.5, 0.5, 0.3543]]}}, "values": {"formation_energy_eV_per_atom": -0.83, "energy_above_hull_meV_per_atom": 143, "cohesive_energy_eV_per_atom": 6.41, "band_gap_eV": 0.0, "states_at_fermi_level_per_eV_per_atom": 0.27, "unenhanced_sommerfeld_coefficient_mJ_per_K2_per_mol_of_atoms": 0.63, "density_g_per_cm3": 13.68, "volume_Å3_per_atom": 17.55, "magnetic_order": "none", "formation_energy_with_spin_orbit_eV_per_atom": -0.802, "band_gap_with_spin_orbit_eV": 0.0, "states_at_fermi_level_with_spin_orbit_per_eV_per_atom": 0.31, "dimensions_of_bonding": 3, "is_polar": false, "nearest_neighbours_Å": {"Ir–P": 2.31, "La–Ir": 2.93}, "neighbours": {"La1": "12 Ir (4 at 2.93 and 8 at 3.02 Å) [cuboctahedron]", "La2": "8 Ir at 3.16 Å and 8 P at 3.24 Å", "Ir1": "4 La at 2.93 Å and 8 Ir at 3.02 Å", "Ir2": "2 P at 2.31 Å (128° apart), 6 Ir (4 at 2.93 and 2 at 3.02 Å) and 4 La (2 at 3.02 and 2 at 3.16 Å)", "P": "4 Ir at 2.31 Å, 1 P at 2.75 Å and 4 La at 3.24 Å"}, "lowest_mixture_of_other_formulas": [{"formula": "LaIr2P", "space_group": "P6_222", "share_of_atoms": 0.889, "formation_energy_eV_per_atom": -1.095, "structure_is_from": "our own calculations"}, {"formula": "Ir", "share_of_atoms": 0.111}], "energy_above_that_mixture_meV_per_atom": 143}, "notes_on_the_results": {"notes": ["Through its 8 P, La2 shares faces with 4 La, and edges with 4 La. That count leaves out Ir.", "No lower state came from starting with parallel or opposed spins."]}, "run_times": {"relaxation_and_ground_state": ["The learned potential PET-MAD, first guess at the structure, which DFT may not use (9 atoms): 10 s on 4 vCPUs (AMD EPYC).", "Our DFT code, r²SCAN single point, 12 runs: from 8 s (9 atoms, 64 k-points, spin-polarised) to 28 s (18 atoms, 108 k-points, spin-polarised, light settings) on 4 vCPUs, summing to 3.1 min.", "Our DFT code, r²SCAN single point (18 atoms, 128 k-points, spin-polarised, light settings): 29 s on 16 vCPUs (Intel Xeon).", "Our DFT code, r²SCAN relaxation (9 atoms, 256 k-points, 5 steps): 25 s on 4 vCPUs (Intel Xeon).", "Our DFT code, r²SCAN single point with band energies (9 atoms, 294 k-points, bands at 144 k-points): 6 s on 16 vCPUs (AMD EPYC).", "Our DFT code, r²SCAN single point with density of states (9 atoms, 128 k-points, 1,024-point k-mesh for the density of states): 24 s on 4 vCPUs (Intel Xeon).", "Our DFT code, r²SCAN+SOC single point with density of states (9 atoms, 128 k-points, 1,024-point k-mesh for the density of states): 19 s on 16 vCPUs (Intel Xeon).", "Together these used 31 vCPU-minutes."]}}